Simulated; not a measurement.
{"formula": "WHBr6", "space_group": "P-1", "property": "orbital make-up of the electronic states", "method": {"name": "r²SCAN+U+rVV10 (U = 3 eV on W), with Löwdin's projections of the states", "program": "our DFT code", "known_error": "In our tests on eleven compounds of Cr to Ni, VASP's U, which acts on other orbitals than our DFT code's, gave the d states 1 to 9 points more of the valence edge, in one made the lowest empty state another band's, and moved the d states' centre up by up to 0.4 eV and the anion's p down by up to 0.6 in the five where those were compared, while another choice of orbitals often changes a share by 10 to 60% of itself."}, "notes": ["Our DFT code projects the states on free atoms' orbitals, made orthogonal by Löwdin's method, and our own script averages over energy, so counts and shares are approximate.", "A shell's centre is the mean energy of the middle 80% of its filled states, over all its element's atoms, and its marks are the means around their 10% and 90% points. Its count includes its share of the bonds, so a formally empty shell has one too.", "Energies are from the valence-band top, and states are counted down to −12 eV, or −17 for W 5d and Br 4p. A shell may have gaps between its marks, so its centre is a mean and needn't be a level. Weight in a distant band can pull a mark far out, and the centre too.", "The U lowers the filled states of the shell that it acts on and raises the empty ones, so these figures depend on its size.", "The shares of the highest filled and the lowest empty state are means over any states that are degenerate with them. Those within 0.3 eV can differ, since a flatter band nearby can outweigh that state.", "The rest of the states lies in shells that aren't named, such as most elements' outer s, or in no orbital, as between the atoms. Most metals' empty p shells aren't projected on, so their neighbours' counts and shares take in part of that weight.", "These states are calculated without spin–orbit coupling, which would split Br 4p and W 5d.", "The remaining notes are on the crystal's structure and ground state.", "The magnetic orders were compared without spin–orbit coupling, which is strong on W, and can change which is lowest.", "r²SCAN+U+rVV10 can choose the wrong magnetic order, or give one to a crystal that really has none."], "caution": "The crystal's structure or ground state is in some doubt; see the notes after the results.", "values": {"filled_shells": {"W 5d": {"electrons_per_atom": 4.3, "centre_eV": null, "lower_mark_eV": null, "upper_mark_eV": -1.3}, "H 1s": {"electrons_per_atom": 0.6, "centre_eV": -6.05, "lower_mark_eV": -6.4, "upper_mark_eV": -4.0}, "Br 4p": {"electrons_per_atom": 5.2, "centre_eV": -2.25, "lower_mark_eV": -4.6, "upper_mark_eV": -0.6}}, "shares_within_0.3_eV_of_the_valence_band_top_percent": {"Br 4p": 75, "W 5d": 24, "the rest": 1}, "shares_within_0.3_eV_of_the_conduction_band_bottom_percent": {"W 5d": 63, "Br 4p": 35, "the rest": 2}, "shares_of_the_highest_filled_state_percent": {"Br 4p": 76, "W 5d": 23, "the rest": 1}, "shares_of_the_lowest_empty_state_percent": {"W 5d": 69, "Br 4p": 29, "the rest": 2}}, "structure": {"cell": {"a": 6.492, "b": 6.447, "c": 6.922, "alpha": 91.15, "beta": 115.12, "gamma": 119.69}, "sites": [["W", "1a", 0, 0, 0], ["H", "1d", 0.5, 0, 0], ["Br", "2i", 0.1424, 0.235, 0.7545], ["Br", "2i", 0.1649, 0.3923, 0.247], ["Br", "2i", 0.4779, 0.0745, 0.2251]], "relaxed_in": "r²SCAN+U+rVV10 (U = 3 eV on W)", "starting_structure": "a calculated one from the Alexandria database"}, "ground_state": {"method": "r²SCAN+U+rVV10", "program": "our DFT code", "energy_above_hull_meV_per_atom": 23, "magnetic_order": "antiferromagnetic"}, "notes_on_the_results": {"notes": ["Part of W 5d lies far down, among the s bands, which pull its lower mark down to −8.3 eV, and can pull its centre too, which comes out at −3.61 eV, so neither is given as a value.", "The remaining notes are on the crystal's structure and ground state.", "The electrons with a U may settle in several states, and this is the lowest that a search found in this cell.", "The gap in r²SCAN+U+rVV10 may be too narrow, but a U on Mo or W can also open a gap in a crystal that is really a metal."]}, "run_times": {"this_property": ["Our DFT code, r²SCAN+U+rVV10 single point with density of states (16 atoms, 75 k-points, 500-point k-mesh for the density of states, spin-polarised): 93 s on 16 vCPUs (Intel Xeon)."]}}